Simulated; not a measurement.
{"formula": "Mn(OH)2", "space_group": "P-3m1", "property": "electric field gradients and quadrupole couplings", "method": {"name": "r²SCAN+U+rVV10 (U = 1.7 eV on Mn)", "program": "dft", "known_error": "In our tests on 74 crystals, none a known magnet or with a U, 83 quadrupole couplings lay typically 10% from the measured ones, but small ones can be far off, and in four salts with nearly degenerate d orbitals Fe's Mössbauer splittings were mostly 1.6 to 3 times too large."}, "notes": ["The gradients are for atoms at rest. Vzz is the tensor's principal value of largest size. A coupling is the size of eQVzz/h, for the isotope's tabulated quadrupole moment Q (Stone, IAEA, INDC(NDS)-0833, 2021).", "The gradients are those of the magnetic state, whose order, uneven filling of the orbitals or slight distortion can give a site a gradient or an asymmetry that the structure's symmetry forbids. Where it makes a site's atoms differ, the largest is given. An NQR line leaves out the hyperfine field of that order, which would split it.", "Our tests had no ²H. Where water or a CH₃, NH₃ or NH₄ group turns, a measured coupling is an average, and can be far smaller.", "The remaining notes are on the crystal's structure and ground state.", "In our tests on oxides of divalent Mn or Ni, the gap in r²SCAN with a U was mostly too narrow, by up to 1.8 eV.", "r²SCAN+U+rVV10 can choose the wrong magnetic order, or give one to a crystal that really has none."], "structure": {"cell": {"a": 3.316, "c": 4.593}, "sites": [["Mn", "1a", 0, 0, 0], ["O", "2d", "1/3", "2/3", 0.2344], ["H", "2d", "1/3", "2/3", 0.4444]], "relaxed_in": "r²SCAN+U+rVV10 (U = 1.7 eV on Mn)", "starting_structure": "a calculated one from the Materials Project"}, "values": {"sites": {"Mn": {"Vzz_1e21_V_per_m2": 2.28, "asymmetry": 0.03, "Vzz_axis": "along c", "isotope": "55Mn", "quadrupole_coupling_size_MHz": 18.2, "highest_NQR_line_MHz": 5.46}, "O": {"Vzz_1e21_V_per_m2": 11.9, "asymmetry": 0.0, "isotope": "17O", "quadrupole_coupling_size_MHz": 7.35, "highest_NQR_line_MHz": 2.21}, "H": {"Vzz_1e21_V_per_m2": 4.31, "asymmetry": 0.0, "isotope": "2H", "quadrupole_coupling_size_MHz": 0.298, "highest_NQR_line_MHz": 0.223}}}, "ground_state": {"method": "r²SCAN+U+rVV10", "program": "dft", "energy_above_hull_meV_per_atom": 0, "magnetic_order": "antiferromagnetic"}, "notes_on_the_results": {"notes": ["By Löwdin's projections, Mn's d orbitals hold 5.22 electrons, and dxy + dx²−y² − (dxz + dyz)/2 − dz² is +0.02, with z along the axis of Vzz. These counts move charge from anions to cations, so they compare only between sites with like neighbours, and to about 0.03 electron. A positive imbalance makes Vzz more positive, but uneven p orbitals, which aren't counted, often outweigh it."]}, "run_times": {"this_property": ["r²SCAN+U+rVV10 single point with electric field gradients (20 atoms, 288 k-points, spin-polarised): 18 s on 16 vCPUs (AMD EPYC).", "r²SCAN+U+rVV10 single point (20 atoms, 288 k-points, spin-polarised): 23 s on 16 vCPUs (AMD EPYC).", "Together these used 11 vCPU-minutes."]}}